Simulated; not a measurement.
{"formula": "C13H19NO2", "space_group": "P-1", "property": "Bader charges", "method": {"name": "r²SCAN+rVV10, with Bader's analysis of the density", "program": "our DFT code", "known_error": "In our tests on over 100 crystals, our DFT code's and VASP's mean charges of an element differed by 0.01 e in the median, and by about 0.3 e at most, in perchlorates, where our DFT code's match a calculation with all the electrons."}, "notes": ["Sites are numbered by element in the order of the structure's list, and are given only where an element's atoms differ by 0.05 e or more.", "A Bader charge is not an oxidation state: in a salt it's usually smaller, and in an alloy it also counts how the atoms share the space.", "Our own script averages the atoms' charges, and gives any maximum of the density on a bond between two like atoms of a non-metal or metalloid to those atoms.", "The remaining notes are on the crystal's structure and ground state.", "In a crystal of molecules, the gap in r²SCAN+rVV10 was typically 35 to 45% narrower than by G₀W₀ in our tests."], "values": {"mean_charges_e": {"C": 0.22, "H": 0.05, "O": -1.23, "N": -1.36}, "charges_of_unlike_sites_e": {"C1": -0.08, "C2": 1.48, "C3": -0.01, "C4": 1.04, "C5": -0.02, "C6": 0.32, "C7": 0.06, "C8": 0.03, "C9": 0.01, "C10": 0.02, "C11": 0.03, "C12": 0.03, "C13": 0.01, "H1": 0.03, "H2": 0.03, "H3": 0.04, "H4": 0.04, "H5": 0.5, "H6": 0.08, "H7": -0.01, "H8": 0.0, "H9": 0.06, "H10": 0.02, "H11": -0.01, "H12": -0.01, "H13": 0.02, "H14": 0.04, "H15": -0.01, "H16": 0.02, "H17": 0.04, "H18": 0.02, "H19": -0.01, "O1": -1.26, "O2": -1.21}, "mean_basin_volumes_Å3": {"C": 8.2, "H": 6.3, "O": 17.4, "N": 13.9}}, "structure": {"cell": {"a": 5.38, "b": 10.307, "c": 10.539, "alpha": 105.39, "beta": 98.37, "gamma": 91.24}, "sites": [["C", "2i", 0.0268, 0.2318, 0.3704], ["C", "2i", 0.1141, 0.3064, 0.9888], ["C", "2i", 0.1905, 0.1669, 0.9888], ["C", "2i", 0.2144, 0.7188, 0.6851], ["C", "2i", 0.2189, 0.5691, 0.67], ["C", "2i", 0.3489, 0.3078, 0.8047], ["C", "2i", 0.3818, 0.1595, 0.7852], ["C", "2i", 0.3959, 0.682, 0.3716], ["C", "2i", 0.4165, 0.1272, 0.9194], ["C", "2i", 0.4003, 0.8859, 0.2895], ["C", "2i", 0.4191, 0.8354, 0.4131], ["C", "2i", 0.4367, 0.5312, 0.7607], ["C", "2i", 0.4545, 0.3818, 0.7363], ["H", "2i", -0.0076, 0.8769, 0.6442], ["H", "2i", 0.0262, 0.0973, 0.9399], ["H", "2i", 0.0756, 0.2825, 0.477], ["H", "2i", 0.038, 0.5334, 0.6881], ["H", "2i", 0.1455, 0.4624, 0.9111], ["H", "2i", 0.1823, 0.2562, 0.3226], ["H", "2i", 0.2076, 0.1035, 0.7257], ["H", "2i", 0.1968, 0.647, 0.3364], ["H", "2i", 0.225, 0.1641, 0.0927], ["H", "2i", 0.2285, 0.5209, 0.5645], ["H", "2i", 0.2239, 0.8439, 0.2236], ["H", "2i", 0.2748, 0.8753, 0.4735], ["H", "2i", 0.3869, 0.4256, 0.2556], ["H", "2i", 0.4169, 0.5802, 0.8638], ["H", "2i", 0.3988, 0.129, 0.5243], ["H", "2i", 0.3999, 0.9956, 0.3128], ["H", "2i", 0.4414, 0.0196, 0.9028], ["H", "2i", 0.4127, 0.8175, 0.0183], ["H", "2i", 0.4533, 0.6431, 0.4582], ["O", "2i", 0.0243, 0.6342, 0.933], ["O", "2i", 0.3988, 0.7951, 0.7369], ["N", "2i", 0.2004, 0.3659, 0.9021]], "relaxed_in": "r²SCAN+rVV10", "starting_structure": "a measured one from the Crystallography Open Database"}, "ground_state": {"method": "r²SCAN+rVV10", "program": "our DFT code", "energy_above_hull_meV_per_atom": 109, "magnetic_order": "none"}, "notes_on_the_results": {"notes": ["The remaining notes are on the crystal's structure and ground state.", "Its volume ends 5% smaller than in the measured structure from which it began. The calculation leaves out thermal and zero-point expansion."]}, "run_times": {"this_property": ["Our DFT code, r²SCAN+rVV10 single point with Bader charges (70 atoms, 72 k-points): 51 s on 16 vCPUs (Intel Xeon)."]}}